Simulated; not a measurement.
{"formula": "PtSn2", "space_group": "Fm-3m", "property": "dilute substitutional solute", "of": {"solute": "Rh"}, "method": {"name": "r²SCAN supercell, relaxed in a fixed cell and corrected for its strain", "program": "dft", "known_error": "In pure non-magnetic metals, plain r²SCAN missed 22 measured heats of solution by 0.13 eV on average and up to 0.5, 32 changes of volume by 0.6 Å³ and up to 3.8, with transition metals' the worst, and 18 bindings with a vacancy by 0.07 eV and up to 0.2, and all three heats at saturation were 0.3 to 0.7 eV too high; no compound was checked."}, "notes": ["One atom of Rh took the place of one of Pt or Sn in a supercell of 48 atoms that repeats every 11.2 Å, and the atoms were relaxed in the fixed cell. Each of two unlike sites was calculated.", "Only the kinds of vacancy beside the solute were calculated, and the host's commonest may be another.", "The values leave out spin–orbit coupling."], "values": {"replaces": "Pt", "heat_of_solution_from_its_element_eV": -1.4, "chemical_potential_of_the_replaced_atom_for_that_heat_from_its_element_eV": -1.31, "heat_of_solution_at_saturation_eV": -0.11, "change_of_volume_Å3_per_solute_atom": -6.0, "strongest_binding_with_a_neighbouring_vacancy_eV": -0.27, "that_vacancy_is_of": "Sn"}, "structure": {"cell": {"a": 6.48}, "sites": [["Pt", "4a", 0, 0, 0], ["Sn", "8c", 0.25, 0.25, 0.25]], "relaxed_in": "r²SCAN", "starting_structure": "a measured one from the Crystallography Open Database"}, "ground_state": {"method": "r²SCAN", "program": "dft", "energy_above_hull_meV_per_atom": 0, "magnetic_order": "none"}, "notes_on_the_results": {"notes": ["Its heat of solution on Pt is −1.40 eV, counted from fcc Rh (space group Fm-3m), so dissolving it gives off heat. That is for the growth of the host that favours the solute most, with a chemical potential, counted from the element at 0 K, of −1.31 eV for Pt, in equilibrium with elemental Sn. The heat would be 0.10 eV on Sn, in the growth that favours each. So those differences needn't be site preferences. The Rh prefers the site of Pt to that of Sn by 1.57 eV where the host is grown poorest in Pt, and the site of Pt to that of Sn by 1.36 eV where it is poorest in Sn. At saturation the heat on Pt is −0.11 eV, with chemical potentials, counted from the elements at 0 K, of −1.15 eV for Rh and −1.17 eV for Pt, in equilibrium with solid RhPtSn₄ from Alexandria. That heat depends on how stable solid RhPtSn₄ really is, for which only a predicted structure was used. With little or no cost even then, it may dissolve far beyond the dilute limit, or form a compound that isn't listed.", "With the Rh on Pt, relaxing moves the nearest atoms: 8 Sn by 0.04 Å inwards. The Rh stays on the site, and as nearest neighbours has 8 Sn at 2.77 Å. By the cell's stress and the host's bulk modulus, each atom of Rh would shrink the crystal by 6.0 Å³, or 27% of a mean atom's volume. The Rh has next to no moment.", "On Sn the Rh would change the volume by −17.9 Å³, and has 6 Sn at 2.91 Å and 4 Pt at 3.06 Å.", "Its binding energy with a vacancy of Sn at 2.81 Å is −0.27 eV, so they repel. There the Rh, which is on Pt, moves 0.19 Å away from the empty site. That is counted from the solute and the vacancy in cells of their own, with every cell corrected for its strain.", "No site between the atoms was calculated. Each cell was relaxed again after the Rh, or a lone vacancy's neighbour, had been pushed 0.3 Å off its place, so that no symmetry could hold it. That gained no more than 0.02 eV. A lower form may still have been missed. Zero-point motion and the entropy of vibrations are left out."]}, "run_times": {"this_property": ["Choice of a supercell: 2 s on 16 vCPUs (Intel Xeon).", "r²SCAN single point, 3 runs (3 atoms, 2,000 k-points): 8 to 9 s each on 4 vCPUs (Intel Xeon), summing to 25 s.", "r²SCAN single point, 9 runs: from 16 s (48 atoms, 5×5×5 k-mesh) to 1.9 min (47 atoms, 5×5×5 k-mesh) on 16 vCPUs, summing to 6.7 min.", "r²SCAN relaxation in a fixed cell, 12 runs (3×3×3 k-mesh): from 8 s (48 atoms, 3 steps) to 4.1 min (48 atoms, 6 steps) on 16 vCPUs, summing to 11 min.", "Together these used 4.8 vCPU-hours.", "Its runs, timed or not, include those on the perfect crystal, but not any shared ones behind its elements' energies and its competing phases."]}}